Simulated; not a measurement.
{"formula": "Tl2AgFeF6", "space_group": "R-3", "property": "effective masses", "method": {"name": "r²SCAN+U without spin–orbit coupling or phonons, as the bare bands' conductivity masses, averaged over each edge's carriers at 300 K", "program": "The DFT code and BoltzTraP2 26.3.1"}, "notes": ["A carrier's mass is the harmonic mean over directions.", "The distance to the next band is the least at one k-point, among the states within 0.1 eV of the edge.", "The masses are averaged over magnetic domains.", "Spin–orbit coupling on its heavy atoms can change the masses markedly.", "The moments are held in their order, which a real crystal may have lost at 300 K. Another order, even of nearly the same energy, can halve or double a heavy mass.", "Values are capped at 50 mₑ. A heavier mass is only rough, and the interpolation's noise can make it far too light.", "These masses can depend strongly on the U, and with the same U two codes differed by a quarter in one of our tests. Real carriers in such a crystal may hop as small polarons, which are left out.", "The remaining notes are on the crystal's structure and ground state.", "In our tests on five chlorides and bromides, the gap in r²SCAN with a U was up to 1.5 eV too narrow. We have tested no fluoride, whose gap may be several eV too narrow.", "r²SCAN+U can choose the wrong magnetic order, or give one to a crystal that really has none."], "caution": "Some of these results are doubtful; see the notes after them.", "values": {"electron_mass_mₑ": "over 50", "electron_masses_by_direction_mₑ": {"in the ab plane": "over 50", "along c": "over 50"}, "electron_density_of_states_mass_mₑ": 46, "effective_density_of_conduction_states_at_300_K_per_cm3": 7.8e+21, "distance_to_the_next_conduction_band_of_its_spin_eV": 0.0, "hole_mass_mₑ": 1.9, "hole_masses_by_direction_mₑ": {"in the ab plane": 1.8, "along c": 2.0}, "hole_density_of_states_mass_mₑ": 3.3, "effective_density_of_valence_states_at_300_K_per_cm3": 1.5e+20, "distance_to_the_next_valence_band_of_its_spin_eV": 0.19}, "structure": {"cell": {"a": 6.222, "c": 14.439}, "sites": [["Tl", "6c", 0, 0, 0.2494], ["Ag", "3a", 0, 0, 0], ["Fe", "3b", 0, 0, 0.5], ["F", "18f", 0.0442, 0.4778, 0.245]], "relaxed_in": "r²SCAN+U (U = 2.5 eV on Fe)", "starting_structure": "a calculated one from the Open Quantum Materials Database"}, "ground_state": {"method": "r²SCAN+U", "program": "dft", "energy_above_hull_meV_per_atom": 0, "magnetic_order": "antiferromagnetic"}, "notes_on_the_results": {"notes": ["Electrons: 170 mₑ in the ab plane and 140 along c, with a harmonic mean of 160. Their density-of-states mass, with all bands and valleys, is 45.8 mₑ. At the edge's own wavevector, the next band of its spin lies 0.02 eV higher. Among the states within 0.1 eV of the edge, that vertical distance falls to zero.", "The magnetic cell is twice as large as the crystal's primitive cell. That folds the bands, so the next band can be the same one, brought from another wavevector."], "on_the_method": {"known_error": "We have no test on magnets or on bands as narrow as its electrons', whose masses depend strongly on the functional and the U, and whose real carriers often hop as small polarons."}}, "run_times": {"this_property": ["r²SCAN+U single point with band energies, 6 runs (20 atoms, 108 k-points, spin-polarised): from 20 s (bands at 1 k-point) to 93 s (bands at 320 k-points) on 16 vCPUs, summing to 6.0 min.", "BoltzTraP2, band interpolation and Boltzmann transport (20 atoms, 16 bands, 616 irreducible k-points): 9 s on 4 vCPUs (Intel Xeon).", "Together these used 97 vCPU-minutes."]}}